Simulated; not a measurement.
{"formula": "CuGeSiP3", "space_group": "Cm", "property": "orbital make-up of the electronic states", "method": {"name": "r²SCAN, with Löwdin's projections of the states", "program": "our DFT code", "known_error": "In our tests on 61 crystals, our DFT code and VASP agreed within 0.05 eV on a centre and 1 point on a share nine times in ten, but another choice of orbitals often changes a share by 10 to 60% of itself, and typically moves a centre by 0.1 eV, or by 0.3 for an early metal's d and 0.7 for a metal's p."}, "notes": ["Our DFT code projects the states on free atoms' orbitals, made orthogonal by Löwdin's method, and our own script averages over energy, so counts and shares are approximate.", "A shell's centre is the mean energy of the middle 80% of its filled states, over all its element's atoms, and its marks are the means around their 10% and 90% points. Its count includes its share of the bonds, so a formally empty shell has one too.", "Energies are from the Fermi level, and states are counted down to −12 eV, or −17 for Ge 4s, Ge 4p, Si 3p and P 3p. A shell may have gaps between its marks, so its centre is a mean and needn't be a level. Weight in a distant band can pull a mark far out, and the centre too.", "Densities of states are of both spins, and are converged to about 5%, except beside narrow peaks and in dips. Those at the Fermi level are averaged over about 0.1 eV, so beside a steep edge they take in its tail.", "The rest of the states lies in shells that aren't named, such as most elements' outer s, or in no orbital, as between the atoms. Most metals' empty p shells aren't projected on, so their neighbours' counts and shares take in part of that weight."], "caution": "The crystal's structure or ground state is in some doubt; see the notes after the results.", "values": {"filled_shells": {"Cu 3d": {"electrons_per_atom": 9.7, "centre_eV": -3.62, "lower_mark_eV": -4.9, "upper_mark_eV": -2.0}, "Ge 4s": {"electrons_per_atom": 1.3, "centre_eV": -10.83, "lower_mark_eV": -14.4, "upper_mark_eV": -5.8}, "Ge 4p": {"electrons_per_atom": 2.4, "centre_eV": null, "lower_mark_eV": null, "upper_mark_eV": -2.8}, "Si 3p": {"electrons_per_atom": 2.4, "centre_eV": null, "lower_mark_eV": null, "upper_mark_eV": -3.0}, "P 3p": {"electrons_per_atom": 3.8, "centre_eV": -4.74, "lower_mark_eV": -8.6, "upper_mark_eV": -1.7}}, "states_at_the_fermi_level_per_eV_per_atom": 0.039, "mean_states_per_eV_per_atom_in_ranges_from_the_fermi_level": {"−1.5 to 0 eV": 0.14, "−0.3 to 0 eV": 0.045, "0 to 0.3 eV": 0.056, "0 to 1.5 eV": 0.35}, "shares_at_the_fermi_level_percent": {"P 3p": 50, "Cu 3d": 13, "Si 3p": 11, "Ge 4p": 5, "Ge 4s": 4, "the rest": 17}, "states_at_the_fermi_level_per_eV_per_atom_of_its_element": {"Cu 3d": 0.03, "Ge 4s": 0.01, "Ge 4p": 0.011, "Si 3p": 0.026, "P 3p": 0.04}}, "structure": {"cell": {"a": 12.36, "b": 3.731, "c": 5.319, "beta": 115.37}, "sites": [["Cu", "2a", 0, 0, 0], ["Ge", "2a", 0.3353, 0, 0.3242], ["Si", "2a", 0.6615, 0, 0.6481], ["P", "2a", 0.161, 0, 0.9026], ["P", "2a", 0.503, 0, 0.2409], ["P", "2a", 0.8333, 0, 0.5939]], "relaxed_in": "r²SCAN", "starting_structure": "a calculated one from the Open Quantum Materials Database"}, "ground_state": {"method": "r²SCAN", "program": "our DFT code", "energy_above_hull_meV_per_atom": 7, "magnetic_order": "none"}, "notes_on_the_results": {"notes": ["Part of Ge 4p lies far down, among the s bands, which pull its lower mark down to −12.7 eV, and can pull its centre too, which comes out at −6.24 eV, so neither is given as a value.", "Part of Si 3p lies far down, among the s bands, which pull its lower mark down to −12.7 eV, and can pull its centre too, which comes out at −6.62 eV, so neither is given as a value.", "Within 1.5 eV of the Fermi level the density of states, per eV and atom and averaged over about 0.1 eV, is highest (0.63) at +1.25 eV. Within 1.5 eV of the Fermi level it is lowest (0.029) at +0.05 eV.", "The remaining notes are on the crystal's structure and ground state.", "The ground state's bands, in r²SCAN, touch or overlap only slightly, and that functional can close a real gap."]}, "run_times": {"this_property": ["Our DFT code, r²SCAN single point with density of states (6 atoms, 800 k-points, 5,054-point k-mesh for the density of states): 36 s on 16 vCPUs (AMD EPYC)."]}}